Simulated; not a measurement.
{"material": "LaSi₂ on CdTe(001)", "family": "semiconductors under one contact", "design": {"semiconductor": "CdTe", "face": "(001)", "contact": "LaSi2"}, "name": "LaSi₂ on CdTe(001)", "semiconductor": "CdTe", "semiconductor_face": "(001)", "contact": "LaSi2", "contact_structure": "ThSi₂ type", "contact_space_group": "I4_1/amd", "spin": "none, so any magnetic order is left out", "terminating_element": null, "segregated_element": null, "method": "Periodic cells of alternating semiconductor and contact, each with two interfaces and its own orientation of the contact, which takes the strain. The learned potential PET-MAD chose each cell's endings and arrangement. Our DFT code then relaxed all but the semiconductor's middle in r²SCAN (PAW, 480 eV). A barrier joins r²SCAN's Fermi level to the bulk's HSE06 band edges through the electrostatic potential in that middle, with spin–orbit coupling in the valence edge. It and the interface energy are means of the cell's two interfaces. The interface energy is against the bulk semiconductor and the strained contact, whose strain energy is the learned potential's, at the chemical potentials given, and against the pure element for any added atoms. A relaxation has settled once its forces are under 0.12 eV/Å and the next step promises under 0.03 eV, or once they are under 0.35 eV/Å and two steps have gained under 0.03 eV.", "check_against_measurements": {"summary": "The calculated electron barriers were compared with 84 published values, for cleanly laid metals and a few silicides on 16 semiconductors, and their difference between two semiconductors under one contact was 0.42 eV off (root mean square), or 0.38 eV without two partly finished cases. Diamond, SiC, GaN and ZnO were then set aside, as their barriers had been 0.6 to 1.2 eV off in separate checks of changing the contact, and on the other eleven it was 0.30 eV off, against 0.58 eV for predicting none, with barriers that were 0.16 eV too low on average, and nearly 0.4 eV on ZnS, ZnTe and CdTe. The difference between two contacts on one III–V crystal was worse than predicting none, and so was that between two nitrides or other such compounds on Si or Ge. On Ge, counting a later comparison, six of the seven contacts that were calculated under 0.35 eV measure 0.49 to 0.60. The ordered alloys, InAs, GaSb, AlSb, AlP, BP, BAs, BeTe, CdSe, the polar faces of CdS, compound contacts on any of these but Si and Ge, hole barriers, interface energies and the effect of changing the face are unchecked.", "properties": {"electron barrier": {"bar": "missed, with an error in a change of 0.42 eV, against a bar of 0.40 and 1.50 for predicting no change, once two partly finished cases are counted", "least_change_taken_as_resolved": "0.45 eV"}}, "failed": {"a barrier's change between two contacts on one III–V crystal": "an error in a change of 0.22 eV, against a bar of 0.40 and 0.17 for predicting no change", "a barrier's change between two nitrides or other such compounds on Si or Ge": "an error in a change of 0.36 eV, against a bar of 0.40 and 0.26 for predicting no change"}}, "notes": ["every interface is clean and at 0 K; the search lets the outer 3 to 4 Å of each crystal mix, which for a reactive metal can take up most or all of the contact, as that may be only 11 Å thick", "the search is short and can miss the lowest arrangement, and the barriers have no image lowering or band bending", "the k-mesh is shifted to leave out the zone's centre, so states at a band's very edge aren't sampled; a negative barrier means that the Fermi level lies in the band, and its size is rough", "VASP supplied the band edges' small steps from the k-mesh to the true extrema, and the spin–orbit shift"], "caution": "Some of these results are doubtful; see the notes after them.", "electron_barrier_eV": 0.0, "hole_barrier_eV": 1.24, "hse06_band_gap_eV": 1.24, "interface_energy_J_per_m2": -0.6, "values_are": "means over the cells", "cells_without_a_result": 0, "barrier_standard_error_eV": 0.34, "barrier_standard_error_is": "from the difference between a cell's two interfaces", "chemical_potentials_against_the_elements_eV": {"Cd": -0.57, "Te": -0.57, "La": -1.06, "Si": -0.53}, "cells": [{"contact_face": "(001)", "contact_strains_percent": [-5.2, -5.2], "area_angstrom2": 86.1, "formula": "Cd28La32Si50Te33", "electron_barrier_eV": 0.15, "hole_barrier_eV": 1.09, "interface_energy_J_per_m2": -0.54, "rough_electron_barriers_at_the_semiconductors_upper_and_lower_faces_from_the_field_in_its_middle_eV": [-0.32, 0.62], "k_mesh": [4, 4, 1], "largest_force_eV_per_angstrom": 0.096, "relaxation_settled": true, "thickest_mixed_layer_angstrom": 1.9, "contact_atoms": 82, "contact_atoms_over_3.6_angstrom_from_the_semiconductors": 65, "structure_from_the_learned_potential": {"lattice_angstrom": [[9.278, 0.0, 0.0], [0.0, 9.278, 0.0], [-2.024, -4.199, 46.321]], "species": ["Si", "Si", "Si", "Si", "Si", "Si", "Si", "Si", "Si", "Si", "La", "La", "La", "La", "La", "Te", "Te", "Te", "Te", "Te", "La", "Cd", "Cd", "Cd", "Cd", "Te", "Te", "Te", "Te", "Cd", "Cd", "Cd", "Cd", "Te", "Te", "Te", "Te", "Cd", "Cd", "Cd", "Cd", "Te", "Te", "Te", "Te", "Cd", "Cd", "Cd", "Cd", "Te", "Te", "Te", "Te", "Cd", "Cd", "Cd", "Cd", "Te", "Te", "Te", "Te", "Cd", "Cd", "Cd", "Cd", "Te", "Te", "Te", "Te", "Cd", "Cd", "Cd", "Cd", "La", "Te", "Te", "Te", "Te", "La", "La", "La", "La", "La", "Si", "Si", "Si", "Si", "Si", "Si", "Si", "Si", "Si", "Si", "La", "La", "La", "La", "La", "Si", "Si", "Si", "Si", "Si", "Si", "Si", "Si", "Si", "Si", "La", "La", "La", "La", "La", "Si", "Si", "Si", "Si", "Si", "Si", "Si", "Si", "Si", "Si", "La", "La", "La", "La", "La", "Si", "Si", "Si", "Si", "Si", "Si", "Si", "Si", "Si", "Si", "La", "La", "La", "La", "La"], "cartesian_positions_angstrom": [[7.393, 8.321, -16.645], [3.663, 6.491, -16.635], [1.809, 0.897, -16.635], [5.544, 2.735, -16.626], [-0.037, 4.615, -16.595], [5.543, 7.42, -15.461], [-0.046, 9.254, -15.465], [3.653, 1.827, -15.452], [1.812, 5.576, -15.426], [7.391, 3.674, -15.414], [4.604, 4.623, -14.277], [6.45, 0.894, -14.075], [2.76, 8.345, -14.087], [0.905, 2.753, -14.057], [8.288, 6.49, -14.046], [3.753, 1.871, -12.288], [5.43, 7.317, -12.268], [-0.032, 9.254, -12.288], [1.828, 5.361, -11.988], [7.326, 3.813, -11.909], [4.578, 4.677, -10.401], [7.175, 0.717, -10.196], [4.397, 0.101, -9.764], [9.288, 4.616, -9.806], [1.583, 9.087, -9.802], [0.026, 2.172, -8.36], [-0.004, 7.01, -8.311], [4.623, 6.944, -8.151], [4.653, 2.499, -8.083], [7.049, 2.324, -6.548], [6.992, 6.961, -6.577], [2.272, 2.324, -6.542], [2.263, 6.934, -6.564], [6.959, 4.639, -4.92], [6.959, 9.278, -4.92], [2.32, 4.639, -4.92], [2.32, 9.278, -4.92], [0.0, 0.0, -3.28], [0.0, 4.639, -3.28], [4.639, 0.0, -3.28], [4.639, 4.639, -3.28], [0.0, 2.32, -1.64], [0.0, 6.959, -1.64], [4.639, 2.32, -1.64], [4.639, 6.959, -1.64], [2.32, 6.959, 0.0], [2.32, 2.32, 0.0], [6.959, 6.959, 0.0], [6.959, 2.32, 0.0], [2.32, 9.278, 1.64], [2.32, 4.639, 1.64], [6.959, 9.278, 1.64], [6.959, 4.639, 1.64], [4.639, 4.639, 3.28], [4.639, 0.0, 3.28], [9.278, 4.639, 3.28], [9.278, 0.0, 3.28], [4.639, 6.959, 4.92], [4.639, 2.32, 4.92], [9.278, 6.959, 4.92], [9.278, 2.32, 4.92], [6.963, 2.378, 6.49], [6.962, 6.874, 6.464], [2.314, 2.239, 6.587], [2.329, 6.911, 6.583], [6.761, 9.258, 8.038], [6.981, 4.648, 8.19], [2.563, -0.043, 8.302], [2.236, 4.586, 8.286], [0.001, 8.914, 9.217], [4.644, 4.926, 9.709], [9.201, 4.554, 9.955], [2.835, 0.613, 11.303], [6.402, 0.179, 11.127], [-0.074, 1.934, 11.288], [8.771, 7.04, 11.487], [4.272, 6.978, 11.611], [5.376, 3.137, 11.864], [2.721, 5.082, 14.004], [0.766, 8.798, 14.01], [8.039, 3.203, 14.045], [6.357, 6.818, 14.111], [4.349, 1.338, 14.248], [7.204, 0.378, 15.051], [1.623, 2.326, 15.176], [-0.129, 5.942, 15.188], [3.505, 7.792, 15.226], [5.366, 4.151, 15.321], [9.053, 1.35, 16.356], [5.386, 8.719, 16.422], [1.667, 6.888, 16.428], [3.469, 3.247, 16.46], [7.263, 5.055, 16.479], [2.576, 0.417, 17.642], [8.169, 7.842, 17.62], [4.447, 5.983, 17.692], [0.726, 4.118, 17.662], [6.294, 2.264, 17.641], [5.385, 8.766, 18.828], [1.652, 6.9, 18.838], [7.233, 5.053, 18.862], [3.507, 3.195, 18.857], [9.066, 1.333, 18.803], [4.439, 1.333, 20.046], [0.724, 8.767, 20.034], [6.31, 6.92, 20.053], [2.576, 5.048, 20.061], [8.15, 3.182, 20.048], [7.225, 0.416, 21.243], [3.508, 7.836, 21.24], [9.079, 5.98, 21.251], [5.365, 4.125, 21.251], [1.649, 2.262, 21.244], [4.437, 1.337, 22.452], [0.726, 8.76, 22.449], [6.294, 6.911, 22.454], [2.581, 5.048, 22.458], [8.147, 3.194, 22.454], [6.289, 2.27, 23.66], [2.578, 0.414, 23.658], [8.146, 7.842, 23.66], [4.434, 5.987, 23.657], [0.723, 4.122, 23.658], [3.508, 3.198, 24.87], [9.073, 1.342, 24.873], [5.365, 8.769, 24.874], [1.652, 6.913, 24.87], [7.219, 5.056, 24.866], [6.29, 2.267, 26.064], [2.58, 0.414, 26.064], [8.147, 7.84, 26.067], [4.436, 5.984, 26.059], [0.723, 4.127, 26.059], [5.363, 4.128, 27.264], [1.652, 2.273, 27.272], [7.218, 0.415, 27.297], [3.506, 7.836, 27.277], [9.074, 5.982, 27.269], [8.142, 3.201, 28.466], [4.433, 1.344, 28.478], [0.721, 8.768, 28.481], [6.29, 6.913, 28.47], [2.576, 5.059, 28.476]]}, "structure_relaxed_in_r2scan": {"lattice_angstrom": [[9.278, 0.0, 0.0], [0.0, 9.278, 0.0], [-2.023, -4.197, 46.352]], "species": ["Si", "Si", "Si", "Si", "Si", "Si", "Si", "Si", "Si", "Si", "La", "La", "La", "La", "La", "Te", "Te", "Te", "Te", "Te", "La", "Cd", "Cd", "Cd", "Cd", "Te", "Te", "Te", "Te", "Cd", "Cd", "Cd", "Cd", "Te", "Te", "Te", "Te", "Cd", "Cd", "Cd", "Cd", "Te", "Te", "Te", "Te", "Cd", "Cd", "Cd", "Cd", "Te", "Te", "Te", "Te", "Cd", "Cd", "Cd", "Cd", "Te", "Te", "Te", "Te", "Cd", "Cd", "Cd", "Cd", "Te", "Te", "Te", "Te", "Cd", "Cd", "Cd", "Cd", "La", "Te", "Te", "Te", "Te", "La", "La", "La", "La", "La", "Si", "Si", "Si", "Si", "Si", "Si", "Si", "Si", "Si", "Si", "La", "La", "La", "La", "La", "Si", "Si", "Si", "Si", "Si", "Si", "Si", "Si", "Si", "Si", "La", "La", "La", "La", "La", "Si", "Si", "Si", "Si", "Si", "Si", "Si", "Si", "Si", "Si", "La", "La", "La", "La", "La", "Si", "Si", "Si", "Si", "Si", "Si", "Si", "Si", "Si", "Si", "La", "La", "La", "La", "La"], "cartesian_positions_angstrom": [[7.397, 8.324, -16.612], [3.68, 6.506, -16.615], [1.814, 0.899, -16.591], [5.534, 2.716, -16.604], [-0.033, 4.614, -16.573], [5.562, 7.417, -15.465], [-0.037, 9.24, -15.444], [3.659, 1.801, -15.444], [1.831, 5.56, -15.437], [7.386, 3.663, -15.428], [4.609, 4.616, -14.288], [6.44, 0.888, -14.05], [2.78, 8.315, -14.056], [0.908, 2.764, -14.055], [8.293, 6.452, -14.052], [3.744, 1.918, -12.318], [5.465, 7.297, -12.273], [-0.014, 9.253, -12.366], [1.832, 5.412, -11.979], [7.34, 3.769, -11.897], [4.586, 4.678, -10.45], [7.15, 0.626, -10.263], [4.372, 0.088, -9.791], [9.284, 4.614, -9.826], [1.575, 9.119, -9.846], [0.066, 2.185, -8.327], [-0.057, 7.026, -8.316], [4.613, 6.914, -8.131], [4.661, 2.509, -8.075], [7.064, 2.326, -6.578], [6.972, 6.954, -6.576], [2.29, 2.332, -6.548], [2.224, 6.932, -6.598], [6.959, 4.639, -4.92], [6.959, 9.278, -4.92], [2.32, 4.639, -4.92], [2.32, 9.278, -4.92], [0.0, 0.0, -3.28], [0.0, 4.639, -3.28], [4.639, 0.0, -3.28], [4.639, 4.639, -3.28], [0.0, 2.32, -1.64], [0.0, 6.959, -1.64], [4.639, 2.32, -1.64], [4.639, 6.959, -1.64], [2.32, 6.959, 0.0], [2.32, 2.32, 0.0], [6.959, 6.959, 0.0], [6.959, 2.32, 0.0], [2.32, 9.278, 1.64], [2.32, 4.639, 1.64], [6.959, 9.278, 1.64], [6.959, 4.639, 1.64], [4.639, 4.639, 3.28], [4.639, 0.0, 3.28], [9.278, 4.639, 3.28], [9.278, 0.0, 3.28], [4.639, 6.959, 4.92], [4.639, 2.32, 4.92], [9.278, 6.959, 4.92], [9.278, 2.32, 4.92], [6.961, 2.37, 6.486], [6.962, 6.877, 6.466], [2.307, 2.241, 6.6], [2.326, 6.928, 6.601], [6.844, 9.255, 8.015], [6.974, 4.642, 8.152], [2.624, -0.031, 8.285], [2.238, 4.591, 8.272], [0.078, 8.966, 9.28], [4.658, 4.914, 9.719], [9.172, 4.553, 9.945], [2.823, 0.726, 11.391], [6.325, 0.118, 11.094], [-0.072, 1.946, 11.268], [8.772, 7.053, 11.453], [4.228, 6.939, 11.588], [5.442, 3.064, 11.786], [2.695, 5.088, 14.044], [0.77, 8.804, 14.034], [8.031, 3.189, 14.074], [6.33, 6.821, 14.122], [4.349, 1.373, 14.258], [7.186, 0.378, 15.056], [1.596, 2.316, 15.211], [-0.14, 5.95, 15.204], [3.503, 7.821, 15.232], [5.351, 4.151, 15.339], [9.02, 1.328, 16.348], [5.391, 8.738, 16.414], [1.662, 6.9, 16.421], [3.459, 3.225, 16.46], [7.248, 5.063, 16.463], [2.565, 0.413, 17.651], [8.165, 7.84, 17.617], [4.434, 5.988, 17.692], [0.717, 4.122, 17.665], [6.289, 2.262, 17.644], [5.369, 8.767, 18.825], [1.648, 6.911, 18.836], [7.225, 5.051, 18.853], [3.502, 3.197, 18.86], [9.072, 1.341, 18.803], [4.436, 1.337, 20.05], [0.71, 8.774, 20.04], [6.307, 6.92, 20.046], [2.57, 5.06, 20.064], [8.144, 3.175, 20.045], [7.22, 0.418, 21.244], [3.508, 7.84, 21.255], [9.073, 5.983, 21.256], [5.368, 4.124, 21.253], [1.649, 2.264, 21.259], [4.435, 1.343, 22.454], [0.727, 8.764, 22.451], [6.297, 6.913, 22.447], [2.58, 5.055, 22.456], [8.144, 3.197, 22.451], [6.291, 2.27, 23.671], [2.581, 0.411, 23.681], [8.152, 7.838, 23.672], [4.444, 5.98, 23.667], [0.721, 4.123, 23.67], [3.508, 3.199, 24.885], [9.075, 1.341, 24.884], [5.366, 8.764, 24.878], [1.657, 6.908, 24.888], [7.22, 5.055, 24.88], [6.281, 2.265, 26.084], [2.582, 0.415, 26.09], [8.161, 7.838, 26.086], [4.444, 5.984, 26.08], [0.713, 4.131, 26.083], [5.369, 4.131, 27.298], [1.655, 2.274, 27.306], [7.221, 0.412, 27.319], [3.51, 7.838, 27.31], [9.072, 5.98, 27.305], [8.144, 3.201, 28.52], [4.443, 1.341, 28.523], [0.723, 8.762, 28.527], [6.3, 6.905, 28.524], [2.58, 5.054, 28.497]]}}, {"contact_face": "(001)", "contact_strains_percent": [6.0, 6.0], "area_angstrom2": 43.0, "formula": "Cd14La14Si20Te17", "electron_barrier_eV": -0.15, "hole_barrier_eV": 1.39, "interface_energy_J_per_m2": -0.67, "rough_electron_barriers_at_the_semiconductors_upper_and_lower_faces_from_the_field_in_its_middle_eV": [0.33, -0.62], "k_mesh": [4, 4, 1], "largest_force_eV_per_angstrom": 0.049, "relaxation_settled": true, "thickest_mixed_layer_angstrom": 2.2, "contact_atoms": 34, "contact_atoms_over_3.6_angstrom_from_the_semiconductors": 26, "structure_from_the_learned_potential": {"lattice_angstrom": [[4.639, 4.639, 0.0], [-4.639, 4.639, 0.0], [-0.097, 2.304, 45.4]], "species": ["Si", "Si", "Si", "Si", "La", "La", "Te", "La", "Te", "Te", "Cd", "Cd", "Te", "Te", "Cd", "Cd", "Te", "Te", "Cd", "Cd", "Te", "Te", "Cd", "Cd", "Te", "Te", "Cd", "Cd", "Te", "Te", "Cd", "Cd", "Te", "Te", "Cd", "La", "Te", "Te", "Cd", "La", "La", "Si", "Si", "Si", "Si", "La", "La", "Si", "Si", "Si", "Si", "La", "La", "Si", "Si", "Si", "Si", "La", "La", "Si", "Si", "Si", "Si", "La", "La"], "cartesian_positions_angstrom": [[2.263, 6.967, -16.823], [-2.12, 6.968, -16.805], [0.083, 2.322, -16.175], [-0.047, 6.964, -15.223], [2.336, 4.66, -14.737], [-2.31, 4.637, -14.737], [0.025, 2.323, -13.646], [-0.009, 6.966, -12.065], [2.33, 4.655, -11.433], [-2.314, 4.63, -11.434], [0.011, 0.298, -9.75], [0.01, 4.328, -9.765], [0.004, 6.954, -8.415], [0.007, 2.32, -7.922], [-2.481, 2.319, -6.516], [2.496, 2.319, -6.514], [-2.32, 4.639, -4.92], [2.32, 4.639, -4.92], [4.639, 4.639, -3.28], [0.0, 4.639, -3.28], [0.0, 2.32, -1.64], [0.0, 6.959, -1.64], [2.32, 6.959, 0.0], [2.32, 2.32, 0.0], [-2.32, 4.639, 1.64], [2.32, 4.639, 1.64], [4.639, 4.639, 3.28], [0.0, 4.639, 3.28], [0.0, 2.32, 4.92], [0.0, 6.959, 4.92], [2.326, 7.008, 6.545], [2.325, 2.253, 6.543], [2.252, 4.63, 8.149], [-2.376, 4.632, 8.27], [4.424, 4.622, 10.076], [0.007, 4.637, 10.379], [-2.044, 2.188, 11.562], [-2.053, 7.062, 11.571], [-3.274, 4.619, 12.456], [-0.1, 2.356, 14.172], [-0.106, 6.882, 14.173], [2.299, 4.615, 15.152], [-2.712, 4.618, 15.118], [0.162, 4.618, 16.298], [4.447, 4.622, 16.303], [2.267, 2.25, 17.408], [2.267, 6.988, 17.405], [4.594, 4.626, 18.642], [-0.045, 4.628, 18.635], [-0.037, 2.32, 19.592], [-0.037, 6.94, 19.592], [2.277, 4.623, 20.764], [-2.359, 4.622, 20.754], [-0.031, 2.311, 21.929], [-0.03, 6.937, 21.929], [2.288, 6.943, 22.901], [2.288, 2.304, 22.9], [-0.028, 4.624, 24.078], [4.605, 4.623, 24.05], [2.28, 6.954, 25.24], [2.282, 2.303, 25.239], [-2.362, 4.632, 26.217], [2.302, 4.631, 26.227], [-0.046, 7.068, 27.37], [-0.042, 2.193, 27.366]]}, "structure_relaxed_in_r2scan": {"lattice_angstrom": [[4.639, 4.639, 0.0], [-4.639, 4.639, 0.0], [-0.101, 2.302, 45.352]], "species": ["Si", "Si", "Si", "Si", "La", "La", "Te", "La", "Te", "Te", "Cd", "Cd", "Te", "Te", "Cd", "Cd", "Te", "Te", "Cd", "Cd", "Te", "Te", "Cd", "Cd", "Te", "Te", "Cd", "Cd", "Te", "Te", "Cd", "Cd", "Te", "Te", "Cd", "La", "Te", "Te", "Cd", "La", "La", "Si", "Si", "Si", "Si", "La", "La", "Si", "Si", "Si", "Si", "La", "La", "Si", "Si", "Si", "Si", "La", "La", "Si", "Si", "Si", "Si", "La", "La"], "cartesian_positions_angstrom": [[2.111, 6.962, -16.774], [-2.078, 6.962, -16.771], [0.027, 2.323, -16.112], [0.016, 6.962, -15.254], [2.332, 4.642, -14.771], [-2.307, 4.643, -14.771], [0.012, 2.323, -13.607], [0.007, 6.961, -12.238], [2.327, 4.642, -11.453], [-2.313, 4.642, -11.453], [0.006, 0.284, -9.789], [0.006, 4.355, -9.792], [0.004, 6.958, -8.398], [0.004, 2.321, -7.942], [-2.478, 2.32, -6.54], [2.485, 2.32, -6.54], [-2.32, 4.639, -4.92], [2.32, 4.639, -4.92], [4.639, 4.639, -3.28], [0.0, 4.639, -3.28], [0.0, 2.32, -1.64], [0.0, 6.959, -1.64], [2.32, 6.959, 0.0], [2.32, 2.32, 0.0], [-2.32, 4.639, 1.64], [2.32, 4.639, 1.64], [4.639, 4.639, 3.28], [0.0, 4.639, 3.28], [0.0, 2.32, 4.92], [0.0, 6.959, 4.92], [2.318, 7.003, 6.598], [2.318, 2.264, 6.598], [2.428, 4.633, 8.177], [-2.375, 4.633, 8.304], [4.578, 4.631, 10.409], [0.113, 4.63, 10.357], [-1.963, 2.192, 11.451], [-1.962, 7.067, 11.452], [-2.896, 4.629, 12.59], [-0.068, 2.295, 14.12], [-0.067, 6.958, 14.12], [2.119, 4.626, 15.013], [-2.383, 4.626, 15.162], [-0.047, 4.626, 16.223], [4.44, 4.626, 16.2], [2.212, 2.316, 17.354], [2.211, 6.934, 17.354], [4.553, 4.625, 18.512], [-0.136, 4.625, 18.531], [-0.095, 2.3, 19.549], [-0.095, 6.95, 19.549], [2.212, 4.625, 20.707], [-2.413, 4.625, 20.712], [-0.099, 2.315, 21.839], [-0.099, 6.935, 21.839], [2.229, 6.939, 22.884], [2.229, 2.312, 22.884], [-0.083, 4.625, 24.037], [4.549, 4.625, 24.019], [2.234, 6.947, 25.179], [2.234, 2.302, 25.179], [-2.396, 4.625, 26.253], [2.236, 4.624, 26.254], [-0.082, 7.001, 27.31], [-0.083, 2.249, 27.31]]}}], "notes_on_the_results": {"notes": ["in cells 1 and 2 the two interfaces together are rich in the semiconductor's anions, as the search could choose among a face's endings and add atoms; a real contact with fewer to draw on could have another barrier", "the chemical potentials given are in the middle of the range that the two crystals allow; the search could add or remove atoms at those, as if from a reservoir, and the interface energy includes what that gained; had the two crystals been their only source, with pure elements left over, the same cells would give about 0.4 J/m², or less if those elements reacted in turn", "at electron barriers under 0.12 eV the Fermi level is inside r²SCAN's own conduction band, whose electrons may hold the barrier up", "in all of its cells the two crystals have mixed, so the interface isn't abrupt: the barrier there is that of the mixed layer found, and not of the contact's own crystal and face, and the interface energy includes the heat of that reaction, as far as this thin cell and short search let it go", "the calculated gap is 0.2 to 0.4 eV narrower than the measured one"]}, "run_times": ["structure search with the learned potential PET-MAD, 2 runs (65 to 143 atoms): 381 to 527 s each on 16 vCPUs (AMD EPYC).", "r²SCAN relaxation in our DFT code, 2 runs (65 to 143 atoms): 106 to 194 s each on 16 vCPUs (AMD EPYC).", "r²SCAN single point in our DFT code (143 atoms): 538 s on 60 vCPUs (AMD EPYC).", "r²SCAN single point in our DFT code (65 atoms): 59 s on 16 vCPUs (AMD EPYC)."]}